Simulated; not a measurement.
{"formula": "Li2Ba2PtO6", "space_group": "R-3m", "property": "relaxed structure and formation energy", "method": {"name": "r²SCAN", "program": "our DFT code", "known_error": "On oxides and halides in our tests, it missed measured formation enthalpies by 0.07 eV per atom and volumes by 1% on average. Its competing phases and elements may have used any of our builds. Put on one zero, their energies agreed within 0.13 meV per atom in nine of ten, but about one magnetic run in fifty ended in another state."}, "notes": ["A learned potential took the relaxation's first steps, and DFT finished it. No distortion of lower symmetry was looked for, except any that an order of spins or orbitals brings, so the crystal may be unstable against one.", "The values with spin–orbit coupling rest on a further run, with no atom moved and the spins started along c. All the others leave it out. In our tests on six compounds, our DFT code and VASP differed by 0.01 eV per atom on average in the coupling's effect on the formation energy.", "The hull is built from a list of measured and predicted phases of these elements, in the same method. Most of those were relaxed by a learned potential and then loosely by DFT, which in a few left the potential's cell as it was.", "In our tests the cohesive energies of 22 transition metals missed by 0.4 eV per atom on average, and a compound carries its elements' errors in proportion.", "The states at the Fermi level are averaged over about 0.1 eV.", "The formation energy is relative to bcc Li, bcc Ba, fcc Pt and O₂ molecules.", "Our list of phases has no other structure of this formula, so none was compared.", "Without a U, r²SCAN can turn an insulating oxide or halide with moments into a metal.", "The magnetic orders were compared without spin–orbit coupling, which is strong on Pt, and can change which is lowest.", "r²SCAN can give a metal moments that are too large, or that the real one lacks, and can choose the wrong order."], "caution": "Some of these results are doubtful; see the notes after them.", "values": {"formation_energy_eV_per_atom": -1.868, "energy_above_hull_meV_per_atom": 54, "cohesive_energy_eV_per_atom": 4.59, "band_gap_eV": 0.0, "states_at_fermi_level_per_eV_per_atom": 0.35, "unenhanced_sommerfeld_coefficient_mJ_per_K2_per_mol_of_atoms": 0.82, "density_g_per_cm3": 6.59, "volume_Å3_per_atom": 13.29, "magnetic_order": "ferromagnetic", "kind_of_order_is_decided_in_this_method": true, "net_moment_μB_per_formula_unit": 2.0, "formation_energy_with_spin_orbit_eV_per_atom": -1.886, "band_gap_with_spin_orbit_eV": 0.0, "states_at_fermi_level_with_spin_orbit_per_eV_per_atom": 0.26, "dimensions_of_bonding": 3, "is_polar": false, "nearest_neighbours_Å": {"Li–O": 1.78, "Pt–O": 1.95, "Ba–O": 2.85}, "neighbours": {"Li": "3 O at 1.78 Å [LiO₃, with angles of 118°]", "Ba": "12 O (3 at 2.85, 6 at 2.91 and 3 at 3.22 Å) and 1 Li at 2.91 Å [BaO₁₂ cuboctahedron]", "Pt": "6 O at 1.95 Å [PtO₆ octahedron]", "O": "1 Li at 1.78 Å, 1 Pt at 1.95 Å and 4 Ba (1 at 2.85, 2 at 2.91 and 1 at 3.22 Å)"}, "shortest_distances_of_other_pairs_Å": {"Li–Li": 2.31, "Ba–Pt": 3.54, "Li–Pt": 3.61, "Ba–Ba": 3.89}, "lowest_mixture_of_other_formulas": [{"formula": "LiBa3PtO6", "space_group": "R-3c", "share_of_atoms": 0.4, "formation_energy_eV_per_atom": -2.17, "structure_is_by_analogy": true}, {"formula": "Li2PtO3", "space_group": "C2", "share_of_atoms": 0.291, "formation_energy_eV_per_atom": -1.495, "structure_is_from": "the Materials Project"}, {"formula": "BaO2", "space_group": "I4/mmm", "share_of_atoms": 0.218, "formation_energy_eV_per_atom": -2.087, "structure_is_from": "the Materials Project"}, {"formula": "Li8PtO6", "space_group": "R-3", "share_of_atoms": 0.091, "formation_energy_eV_per_atom": -1.796, "structure_is_from": "the Materials Project"}], "energy_above_that_mixture_meV_per_atom": 54}, "structure": {"cell": {"a": 5.77, "c": 15.206}, "sites": [["Li", "6c", 0, 0, 0.4242], ["Ba", "6c", 0, 0, 0.2328], ["Pt", "3a", 0, 0, 0], ["O", "18h", 0.1563, 0.8437, 0.0763]], "relaxed_in": "r²SCAN", "before_relaxation": {"source": "a calculated one from the Alexandria database", "space_group": "R-3m", "cell": {"a": 5.86, "c": 15.475}, "sites": [["Li", "6c", 0, 0, 0.4228], ["Ba", "6c", 0, 0, 0.2311], ["Pt", "3a", 0, 0, 0], ["O", "18h", 0.1558, 0.8442, 0.0768]]}}, "notes_on_the_results": {"notes": ["Through its 3 O, Li shares a face with 1 Ba, edges with 3 Ba, and corners with 3 Ba and 3 Pt. Through its 12 O, Ba shares faces with 1 Li, 6 Ba and 4 Pt, edges with 3 Li, and corners with 3 Li and 12 Ba. Through its 6 O, Pt shares faces with 8 Ba, and corners with 6 Li.", "By the formula's charges, its Pt has four 5d electrons, and in an octahedron spin–orbit coupling usually leaves such an ion with no moment (J = 0). So the real crystal may well have no moments on Pt, and no order of them. In our tests K₂OsBr₆ and Ba₂YIrO₆ kept their moments even with the coupling, though both are really non-magnetic (Warzanowski et al., doi:10.1103/PhysRevB.108.125120, 2023; and Hammerath et al., arXiv:1707.06027, 2017)."]}, "run_times": {"relaxation_and_ground_state": ["The learned potential PET-MAD, first guess at the structure, which DFT may not use (11 atoms): 14 s on 4 vCPUs (AMD EPYC).", "Our DFT code, r²SCAN single point, 9 runs: from 11 s (11 atoms, 5×5×5 k-mesh, light settings) to 26 s (11 atoms, 108 k-points, spin-polarised, light settings) on 4 vCPUs (Intel Xeon), summing to 2.5 min.", "Our DFT code, r²SCAN single point, 7 runs (spin-polarised): from 11 s (22 atoms, 64 k-points, light settings) to 50 s (44 atoms, 196 k-points) on 16 vCPUs (Intel Xeon), summing to 2.6 min.", "Our DFT code, r²SCAN relaxation, 2 runs (spin-polarised, 5 steps): 12 s (11 atoms, 320 k-points) and 27 s (22 atoms, 392 k-points) on 16 vCPUs (Intel Xeon).", "Our DFT code, r²SCAN single point with band energies, 2 runs (11 atoms, 784 k-points, spin-polarised): 7 s (bands at 5 k-points) and 32 s (bands at 189 k-points) on 16 vCPUs.", "Our DFT code, r²SCAN single point with density of states (11 atoms, 5×5×5 k-mesh, 10×10×10 k-mesh for the density of states, spin-polarised): 16 s on 16 vCPUs (Intel Xeon).", "Our DFT code, r²SCAN+SOC single point with density of states (11 atoms, 5×5×5 k-mesh, 10×10×10 k-mesh for the density of states): 41 s on 16 vCPUs (Intel Xeon).", "Together these used 88 vCPU-minutes."]}}